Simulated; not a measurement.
{"formula": "MgWO4", "space_group": "P2/c", "property": "lattice thermal conductivity", "of": {"temperature_K": 600}, "method": {"name": "the phonons' Boltzmann equation with three-phonon, four-phonon and isotope scattering, and wave-like tunnelling between branches, on forces from r²SCAN", "program": "The DFT code, phono3py 4.13 and FourPhonon 1.3, with our own scripts for the force constants", "known_error": "In our test of r²SCAN near 300 K on 7 crystals with such strongly damped phonons, it was typically a factor of 1.4 from the measured value, and mostly too low."}, "notes": ["The crystal is taken as perfectly ordered, and any mixing of its elements on one kind of site, as in a solid solution, would usually lower the conductivity, and greatly if their masses differ widely.", "The conductivity is a mean over directions, for the perfect lattice as it is at 0 K, whether or not that survives to this temperature.", "The force constants were fitted to the forces in 118 randomly displaced supercells, with Born charges found by perturbation theory with r²SCAN.", "The strongest bonds set the cubic forces' share, which says little of a loosely held atom.", "The carriers' medians are weighted by the heat that each mode carries, and that of the free path needn't be the product of the other two. These medians follow whichever modes still carry the heat, so more scattering can raise them.", "Branches are counted from the lowest at each wavevector.", "The phonons' mesh has 729 wavevectors, and a listed mode's share of the heat is that of all its equivalent wavevectors together. The modes nearest Γ also stand for the longer waves that the mesh misses, so their shares, and those of the lowest frequencies, depend on the mesh.", "Tunnelling between branches is in the conductivity, and is left out of the shares of the heat and of the medians.", "The grains' walls are taken to scatter every phonon. The values by axis within one grain have the bulk crystal's tunnelling.", "An element's sites are numbered in the order in which the structure lists them.", "Wavevectors q are in the reciprocal axes of the conventional cell.", "The values leave out spin–orbit coupling.", "The remaining notes are on the crystal's structure and ground state.", "A crystal with this formula and space group has been made, but this one began from another, predicted structure, and needn't have the same arrangement of atoms.", "In a wide-gap oxide of Ti, V, Nb, Ta, Mo or W, the gap in r²SCAN is typically 0 to 15% below the measured edge of absorption, by our tests."], "caution": "Some of these results are doubtful; see the notes after them.", "values": {"conductivity_W_per_m_K": 3.3, "conductivity_by_axis_W_per_m_K": {"a": 3.9, "b": 3.0, "c": 3.4}, "principal_conductivities_W_per_m_K": [3.0, 3.0, 3.9], "isotopically_pure_conductivity_W_per_m_K": 3.3, "conductivity_in_100_nm_grains_W_per_m_K": 2.8, "conductivity_by_axis_within_one_100_nm_grain_W_per_m_K": {"a": 3.2, "b": 2.5, "c": 2.8}, "frequency_below_which_heat_is_carried_in_100_nm_grains_cm-1": {"50%": 77, "90%": 429}, "percent_of_heat_by_the_lowest_three_branches_in_100_nm_grains": 61, "lattice_thermal_diffusivity_mm2_per_s": 1.1, "isochoric_heat_capacity_MJ_per_m3_K": 3.08, "heat_carriers": {"median_free_path_nm": 11, "median_speed_km_per_s": 2.6, "median_lifetime_ps": 4.0, "percent_of_heat_capacity_that_carries_half_the_heat": 1.3}, "frequency_below_which_heat_is_carried_cm-1": {"50%": 65, "90%": 350}, "percent_of_heat_by_frequency_cm-1": {"0 to 100": 66, "100 to 200": 15, "200 to 300": 7, "300 to 400": 3, "400 to 500": 1, "500 to 600": 1, "600 to 700": 1, "over 700": 5}, "percent_of_heat_by_branch": {"1": 24, "2": 21, "3": 23, "4": 3, "5": 3, "6": 3, "7 to 36": 23}, "modes_that_carry_the_most_heat": [{"branch": 2, "at": "q = (1/9, 1/9, −1/9)", "equivalent_wavevectors": 4, "frequency_cm-1": 28, "speed_km_per_s": 2.7, "lifetime_ps": 47, "percent_of_heat": 2.9}, {"branch": 3, "at": "q = (0, 0, 1/9)", "equivalent_wavevectors": 2, "frequency_cm-1": 36, "speed_km_per_s": 5.0, "lifetime_ps": 21, "percent_of_heat": 2.6}, {"branch": 3, "at": "q = (0, 1/9, 1/9)", "equivalent_wavevectors": 4, "frequency_cm-1": 53, "speed_km_per_s": 4.9, "lifetime_ps": 11, "percent_of_heat": 2.4}, {"branch": 1, "at": "q = (1/9, 1/9, 0)", "equivalent_wavevectors": 4, "frequency_cm-1": 27, "speed_km_per_s": 2.6, "lifetime_ps": 40, "percent_of_heat": 2.4}, {"branch": 3, "at": "q = (0, 1/9, 0)", "equivalent_wavevectors": 2, "frequency_cm-1": 40, "speed_km_per_s": 5.7, "lifetime_ps": 14, "percent_of_heat": 2.2}, {"branch": 3, "at": "q = (1/9, 0, −1/9)", "equivalent_wavevectors": 2, "frequency_cm-1": 44, "speed_km_per_s": 5.5, "lifetime_ps": 14, "percent_of_heat": 2.1}, {"branch": 3, "at": "q = (1/9, 0, 0)", "equivalent_wavevectors": 2, "frequency_cm-1": 45, "speed_km_per_s": 5.7, "lifetime_ps": 13, "percent_of_heat": 2.1}, {"branch": 2, "at": "q = (0, 0, 1/9)", "equivalent_wavevectors": 2, "frequency_cm-1": 20, "speed_km_per_s": 3.1, "lifetime_ps": 39, "percent_of_heat": 1.9}], "heat_capacity_weighted_anharmonic_linewidth_percent_of_frequency": 4.5, "cubic_forces_at_classical_thermal_displacements_percent_of_harmonic": 20, "four_phonon_percent_of_heat_carrying_phonons_scattering": 11, "tunnelling_percent_of_conductivity": 15}, "structure": {"cell": {"a": 5.428, "b": 5.452, "c": 5.526, "beta": 116.69}, "sites": [["Mg", "2e", 0, 0.1315, 0.25], ["W", "2f", 0.5, 0.6497, 0.25], ["O", "4g", 0.222, 0.1359, 0.6739], ["O", "4g", 0.3104, 0.3854, 0.349]], "relaxed_in": "r²SCAN", "starting_structure": "a calculated one from the Alexandria database"}, "ground_state": {"method": "r²SCAN", "program": "dft", "energy_above_hull_meV_per_atom": 51, "magnetic_order": "none"}, "notes_on_the_results": {"notes": ["The direction of the lowest principal value lies along b.", "The conductivity would be 12% higher without four-phonon scattering, and 1% lower in the relaxation-time approximation.", "Our own correction for the longest sound waves, which phono3py's mesh samples poorly, gives 10% of the conductivity.", "Tunnelling isn't calculated again for the mean values without four-phonon scattering, with one isotope of each element and in grains, but is held at 0.51 W/(m K).", "By the fitted force constants, the lowest optical mode at Γ is 95 cm⁻¹, with 68% of its kinetic energy on W and 30% on O (26% on O1); and the lowest mode of the waves that double the cell, at q = (0, 0, 1/2), is 62 cm⁻¹, with 67% of its kinetic energy on W and 23% on O (16% on O1).", "At 600 K its phonons are strongly damped. Heat then also shifts their frequencies, which is left out, and can change the value by a third or more.", "A separate calculation of its harmonic spectrum, by frozen waves, found no imaginary mode at its own wavevectors.", "The remaining notes are on the crystal's structure and ground state.", "The crystal lies 51 meV per atom above another structure of this formula, a measured one (COD 9013903) in space group P2/c too but 10% smaller in volume."]}, "run_times": {"this_property": ["Drawing of randomly displaced supercells: 2 s on 4 vCPUs (Intel Xeon).", "r²SCAN single point, 32 runs: from 10 s (48 atoms, 12 k-points) to 17 s (60 atoms, 2×2×2 k-mesh) on 16 vCPUs (AMD EPYC), summing to 6.8 min.", "r²SCAN single point, 90 runs: from 11 s (36 atoms, 12 k-points) to 29 s (48 atoms, 9 k-points) on 4 vCPUs (AMD EPYC), summing to 30 min.", "r²SCAN DFPT permittivity and Born charges with their ground state (12 atoms, 72 k-points, further k-points of its own for the field's response): 8 s on 16 vCPUs (AMD EPYC).", "phono3py and FourPhonon, phonon Boltzmann transport with three-phonon scattering and randomly sampled four-phonon processes, after a fit of force constants to given forces (12 atoms, 729 three-phonon q-points): 5.0 min on 16 vCPUs (AMD EPYC).", "Together these used 5.2 vCPU-hours."]}}